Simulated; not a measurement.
{"formula": "Mn3In2Sb3O14", "space_group": "C2/m", "property": "surface energy and band edges", "of": {"face": "(0 0 1)", "terminations": ["2 O, with O at 0.23 Å beneath it as cut", "2 O, with O at 0.16 Å beneath it as cut"]}, "method": {"name": "r²SCAN+U (U = 1.7 eV on Mn) on a slab", "program": "dft"}, "notes": ["The slab's two sides differ, so its energy and stress are their means, and any pair of numbers is in the order of the terminations.", "With a U, the d or f electrons at a face may have several states, and no other was sought.", "The slab is bare and stoichiometric. A learned potential (PET-OMat) chose its cut.", "The values leave out spin–orbit coupling.", "The remaining notes are on the crystal's structure and ground state.", "In our tests on oxides of divalent Mn or Ni, the gap in r²SCAN with a U was mostly too narrow, by up to 1.8 eV.", "r²SCAN+U can choose the wrong magnetic order, or give one to a crystal that really has none."], "caution": "Some of these results are doubtful; see the notes after them.", "structure": {"cell": {"a": 12.165, "b": 7.097, "c": 7.252, "beta": 124.18}, "sites": [["Mn", "2a", 0, 0, 0], ["Mn", "2b", 0, 0.5, 0], ["Mn", "2c", 0, 0, 0.5], ["In", "4f", 0.25, 0.25, 0.5], ["Sb", "2d", 0, 0.5, 0.5], ["Sb", "4e", 0.25, 0.25, 0], ["O", "4i", 0.1271, 0, 0.3815], ["O", "4i", 0.1701, 0, 0.9372], ["O", "4i", 0.4034, 0, 0.6392], ["O", "8j", 0.119, 0.289, 0.6782], ["O", "8j", 0.1285, 0.3009, 0.0901]], "relaxed_in": "r²SCAN+U (U = 1.7 eV on Mn)", "starting_structure": "a calculated one from the Materials Project", "slab": {"atoms": 66, "thickness_A": 18.0, "surface_cell": {"a": 7.04, "b": 7.04, "gamma": 119.5}}}, "values": {"mean_surface_energy_J_per_m2": null, "ionisation_energy_eV": null, "electron_affinity_eV": null}, "ground_state": {"method": "r²SCAN+U", "program": "dft", "energy_above_hull_meV_per_atom": 40, "magnetic_order": "ferrimagnetic", "kind_of_order_is_decided_in_this_method": false}, "notes_on_the_results": {"notes": ["As cut, the slab has an electric field inside, from a polar cut or from charge that passes between its sides, and it wasn't relaxed. Another termination of this face needn't have one. Such a field tilts a slab's levels, and makes its energy depend on its thickness. So its figures are unreliable, and none is given as a value.", "The cut breaks 4.6 In–O (2.49 Å), 4.6 Mn–O (2.18 to 2.29 Å) and 4.6 Sb–O (1.97 Å) bonds per nm², besides 2.3 Mn–O (2.64 Å) contacts, for the two new faces together.", "The remaining notes are on the crystal's structure and ground state.", "The magnetic order is undecided, since the lowest states are too close to rank with confidence."], "on_the_method": {"known_error": "None applies, since it gives no value."}}, "run_times": {"this_property": ["The learned potential PET-OMat, first guess at the structure, which DFT may not use (22 atoms): 11 s on 4 vCPUs (AMD EPYC).", "The learned potential PET-OMat, screening and relaxations of candidate slabs, 3 runs (at most 96 atoms): from 4.5 min to 11 min (both of those: 1 face) on 16 vCPUs, summing to 26 min.", "r²SCAN+U single point, 30 runs (spin-polarised): from 12 s (44 atoms, 30 k-points) to 30 min (66 atoms, 64 k-points, cell with vacuum) on 16 vCPUs, summing to 2.9 h.", "r²SCAN+U single point, 3 runs (22 atoms, 45 k-points, spin-polarised): 32 to 63 s each on 4 vCPUs (Intel Xeon), summing to 2.2 min.", "r²SCAN+U single point, 4 runs (132 atoms, 40 k-points, spin-polarised, cell with vacuum): 13 to 33 min each on 32 vCPUs (Intel Xeon), summing to 85 min.", "r²SCAN+U relaxation in a fixed cell, 15 runs (spin-polarised): from 53 s (44 atoms, 30 k-points, 6 steps) to 15 min (88 atoms, 18 k-points, cell with vacuum, 5 steps) on 16 vCPUs, summing to 90 min.", "r²SCAN+U relaxation in a fixed cell, 4 runs (spin-polarised): from 11 min (44 atoms, 480 k-points, 9 steps) to 18 min (132 atoms, 18 k-points, cell with vacuum, 15 steps) on 32 vCPUs, summing to 53 min.", "HSE06 single point (22 atoms, 3×3×3 k-mesh, spin-polarised): 19 s on 16 vCPUs (AMD EPYC).", "r²SCAN+U single point with band energies (22 atoms, 3×3×3 k-mesh, bands at 1 k-point, spin-polarised): 23 s on 4 vCPUs (Intel Xeon).", "r²SCAN+U single point with band energies (132 atoms, 12 k-points, bands at 17 k-points, spin-polarised, cell with vacuum): 19 min on 16 vCPUs (Intel Xeon).", "HSE06 single point, unfinished, 3 runs (88 atoms, 6 k-points, spin-polarised, cell with vacuum): 5.0 to 10 h each on 32 vCPUs (Intel Xeon), summing to 20 h.", "HSE06 single point (44 atoms, 9 k-points, spin-polarised, cell with vacuum): 88 min on 16 vCPUs (Intel Xeon).", "Together these used 820 vCPU-hours.", "These runs were for 7 cuts of its faces together."]}}